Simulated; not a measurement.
{"formula": "OsAl2", "space_group": "I4/mmm", "property": "phonon spectrum", "method": {"name": "harmonic phonons by finite displacements in r²SCAN", "program": "Our DFT code for the forces and phonopy 4.13 for the interpolation, with our own scripts for the force constants and sums", "known_error": "In our tests of r²SCAN on insulators without moments, the highest optical frequency at Γ, without any longitudinal shift, was typically 1.3% from the measured one (91 crystals) and the entropy at 298 K 1.2% (62), with nine in ten within about 6 and 4%, but one soft polar mode was 30% too low."}, "notes": ["The force constants are from frozen waves at 13 distinct wavevectors, on a superlattice that is at least 12 Å across.", "The LO–TO splitting is from Born charges and ε∞ found by perturbation theory in our DFT code with r²SCAN.", "The sums over the modes are given whether or not the crystal survives to each temperature, and leave out anharmonicity and thermal expansion.", "An instability between the calculated wavevectors could be missed, as could a weak one to a uniform strain.", "The Debye temperature is that of a Debye spectrum with the same mean frequency, and can lie far from the usual one, which rests on the sound waves.", "The dispersion's lines are in the reciprocal axes of the conventional cell, and run from Γ up to the wave that doubles the primitive cell. A point with * is interpolated, which is least sure for the lowest branches, and can make a real mode imaginary. At ζ = 0 the longitudinal modes have their shift for that direction.", "Wavevectors q are in the reciprocal axes of the conventional cell.", "The values leave out spin–orbit coupling.", "The remaining notes are on the crystal's structure and ground state.", "In an intermetallic compound, boride, carbide or silicide of a transition metal, the gap in r²SCAN can be too wide as well as too narrow."], "values": {"has_imaginary_modes": false, "highest_frequency_cm-1": 489, "optical_frequencies_at_gamma_cm-1": [257, 257, 260, 358, 358, 472], "frequencies_at_zone_boundary_cm-1": {"q = (1/2, 0, 1/2)": [122, 145, 180, 254, 284, 294, 309, 437, 460], "q = (0, 0, 1)": [125, 132, 132, 240, 240, 356, 356, 395, 442], "q = (1/2, 1/2, 0)": [138, 153, 195, 223, 262, 321, 381, 407, 408]}, "dispersion_cm-1": {"(ζ, 0, 0)": {"ζ = 0": [0, 0, 0, 257, 260, 358, 358, 371, 472], "ζ = 1/4*": [100, 105, 139, 242, 271, 336, 358, 374, 472], "ζ = 1/2": [112, 145, 182, 240, 291, 312, 319, 394, 489], "ζ = 3/4*": [96, 140, 160, 250, 251, 317, 345, 398, 471], "ζ = 1": [125, 132, 132, 240, 240, 356, 356, 395, 442]}, "(ζ, ζ, 0)": {"ζ = 0": [0, 0, 0, 257, 260, 358, 358, 371, 472], "ζ = 1/8*": [62, 80, 112, 248, 261, 354, 361, 366, 469], "ζ = 1/4": [112, 126, 177, 224, 260, 345, 352, 369, 464], "ζ = 3/8*": [134, 143, 194, 219, 259, 332, 368, 378, 444], "ζ = 1/2": [138, 153, 195, 223, 262, 321, 381, 407, 408]}, "(0, 0, ζ)": {"ζ = 0": [0, 0, 0, 257, 257, 339, 358, 358, 472], "ζ = 1/4*": [45, 45, 58, 255, 255, 346, 358, 358, 468], "ζ = 1/2": [87, 87, 100, 250, 250, 357, 357, 364, 457], "ζ = 3/4*": [119, 119, 120, 243, 243, 356, 356, 385, 446], "ζ = 1": [125, 132, 132, 240, 240, 356, 356, 395, 442]}}, "density_of_states": {"bin_width_cm-1": 25, "percent_of_modes": [0, 0, 1, 2, 7, 9, 8, 6, 1, 9, 10, 5, 6, 6, 6, 7, 6, 5, 5, 1]}, "mean_frequency_cm-1": 272, "mean_frequency_by_element_cm-1": {"Os": 153, "Al": 331}, "debye_temperature_of_the_mean_frequency_K": 522, "widest_gap_cm-1": 23, "branch_groups": [{"branches": 3, "range_cm-1": [0, 195], "kinetic_energy_percent": {"Os": 92}}, {"branches": 6, "range_cm-1": [218, 489], "kinetic_energy_percent": {"Al": 96}}], "zero_point_energy_meV_per_atom": 50.6, "vibrational_free_energy_meV_per_atom": {"50 K": 50, "100 K": 49, "200 K": 39, "298 K": 19, "600 K": -79, "1000 K": -267}, "vibrational_entropy_J_per_K_mol_atoms": {"50 K": 1.1, "100 K": 5.1, "200 K": 14.8, "298 K": 22.7, "600 K": 38.7, "1000 K": 51.1}, "isochoric_heat_capacity_J_per_K_mol_atoms": {"50 K": 2.9, "100 K": 9.6, "200 K": 18.0, "298 K": 21.3, "600 K": 23.9, "1000 K": 24.6}, "isochoric_specific_heat_at_298_K_J_per_g_K": 0.262, "mean_on_site_force_constant_N_per_m": {"Os": 293, "Al": 186}, "rms_displacement_along_one_axis_at_298_K_Å": {"Os": 0.048, "Al": 0.063}, "rms_displacement_along_one_axis_at_0_K_Å": {"Os": 0.025, "Al": 0.046}, "rms_displacement_by_axis_at_298_K_Å": {"Os": {"c": 0.054, "perpendicular to c": 0.045}, "Al": {"c": 0.06, "perpendicular to c": 0.065}}}, "structure": {"cell": {"a": 3.157, "c": 8.31}, "sites": [["Os", "2a", 0, 0, 0], ["Al", "4e", 0, 0, 0.3387]], "relaxed_in": "r²SCAN", "starting_structure": "a calculated one from the Materials Project"}, "ground_state": {"method": "r²SCAN", "program": "our DFT code", "energy_above_hull_meV_per_atom": 0, "magnetic_order": "none"}, "notes_on_the_results": {"notes": ["The optical frequencies at Γ are without the shift of the longitudinal modes, which takes none above the highest.", "The zone's boundary is listed only where a wave doubles the cell. The softest mode there has 94% of its kinetic energy on Os, and moves the atoms mostly along c. Os moves furthest.", "The remaining notes are on the crystal's structure and ground state.", "An estimate puts this formula's other structure higher. It rests on a stored DFT result in VASP's r²SCAN+rVV10, shifted by a fit to the scale of our DFT code's r²SCAN. Only the shift depends on a structure that a learned potential relaxed."]}, "run_times": {"this_property": ["Our DFT code, r²SCAN single point, 5 runs (3 atoms, 2,048 k-points): 11 to 37 s each on 4 vCPUs (AMD EPYC), summing to 2.5 min.", "Our DFT code, r²SCAN single point, 31 runs: from 15 s to 41 s (both of those: 12 atoms, 512 k-points) on 16 vCPUs (AMD EPYC), summing to 14 min.", "Our DFT code, r²SCAN DFPT permittivity and Born charges with their ground state (3 atoms, 512 k-points, further k-points of its own for the field's response): 17 s on 4 vCPUs (Intel Xeon Platinum 8259CL).", "phonopy, phonon spectrum and thermal properties from given force constants (3 atoms): 3 s on 4 vCPUs (AMD EPYC).", "phonopy, phonon density of states from given force constants (3 atoms): 2 s on 4 vCPUs (AMD EPYC).", "phonopy, phonon dispersion from given force constants (3 atoms): 2 s on 4 vCPUs (AMD EPYC).", "Together these used 3.9 vCPU-hours."]}}